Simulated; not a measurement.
{"formula": "Li4BaN2", "space_group": "I4_1/amd", "property": "electric field gradients and quadrupole couplings", "method": {"name": "r²SCAN", "program": "dft", "known_error": "In our tests on 74 crystals, 83 quadrupole couplings of various elements lay typically 10% from the measured ones, and within 25% four times in five, though small ones can be far off."}, "notes": ["The gradients are for atoms at rest. Vzz is the tensor's principal value of largest size. A coupling is the size of eQVzz/h, for the isotope's tabulated quadrupole moment Q (Stone, IAEA, INDC(NDS)-0833, 2021). A site's number counts its element's sites in the structure's order."], "caution": "Some of these results are doubtful; see the notes after them.", "values": {"sites": {"Li1": {"Vzz_1e21_V_per_m2": -0.75, "asymmetry": 0.01, "isotope": "7Li", "quadrupole_coupling_size_MHz": 0.725, "highest_NQR_line_MHz": 0.363}, "Li2": {"Vzz_1e21_V_per_m2": 0.41, "asymmetry": 0.29, "isotope": "7Li", "quadrupole_coupling_size_MHz": 0.398, "highest_NQR_line_MHz": 0.202}, "Ba": {"Vzz_1e21_V_per_m2": -20.6, "asymmetry": 0.0, "isotope": "137Ba", "quadrupole_coupling_size_MHz": 118, "highest_NQR_line_MHz": 58.8}, "N": {"Vzz_1e21_V_per_m2": -1.08, "asymmetry": 0.98, "isotope": "14N", "quadrupole_coupling_size_MHz": 0.535, "highest_NQR_line_MHz": 0.532}}}, "structure": {"origin_choice": 2, "cell": {"a": 3.836, "c": 28.163}, "sites": [["Li", "8e", 0, 0.25, 0.2988], ["Li", "8e", 0, 0.25, 0.7709], ["Ba", "4a", 0, 0.75, 0.125], ["N", "8e", 0, 0.25, 0.0536]], "relaxed_in": "r²SCAN", "starting_structure": "a calculated one, made by putting other elements into a structure from the Materials Project or the Crystallography Open Database and relaxing it with the learned potential PET-OMat"}, "ground_state": {"method": "r²SCAN", "program": "dft", "energy_above_hull_meV_per_atom": 0, "magnetic_order": "none"}, "notes_on_the_results": {"notes": ["By Löwdin's projections, N's p orbital along the axis of Vzz holds 1.57 electrons, and the two across it 1.53 each on average. These counts move charge from anions to cations, so they compare only between sites with like neighbours, and to about 0.03 electron. In our tests an imbalance of under 0.2 electron followed the gradient poorly.", "Where the asymmetry is near 1, Vzz's sign and axis say little.", "The remaining notes are on the crystal's structure and ground state.", "At its size, the gap in r²SCAN is typically 20 to 40% too narrow, by our tests, and can be under half the real one."]}, "run_times": {"this_property": ["r²SCAN single point with electric field gradients (14 atoms, 200 k-points): 11 s on 4 vCPUs (Intel Xeon).", "r²SCAN single point (14 atoms, 200 k-points): 13 s on 4 vCPUs (Intel Xeon).", "Together these used 96 vCPU-seconds."]}}